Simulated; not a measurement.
{"material": "amorphous In₇₂Ga₂₈ oxide", "family": "amorphous oxide semiconductors", "design": {"base": "In", "second": "Ga", "second_percent": 28, "third": null, "third_percent": 0, "fourth": null, "fourth_percent": 0}, "nominal_atomic_percent": {"Ga": 11.2, "In": 28.8, "O": 60.0}, "method": "The learned potential PET-MAD-S 1.6 cooled 6 melts of about 100 atoms (starting temperature 3200 to 3700 K) at 76 to 250 K/ps, with its pressure corrected to DFT's, to 45% of their starting temperature, and then to 300 K in a few ps. r²SCAN+rVV10 then relaxed each glass's atoms and volume at 0 K. Springs kept the hot anions from pairing. So fast a quench leaves more disorder than a real glass has, and the composition may really crystallise or unmix. VASP then calculated the cells in r²SCAN+rVV10 at one k-point, without spin. A cell counts as relaxed if no force is over 0.15 eV/Å. A learned potential proposes how the ions follow a strain or a field, and directions in which it slides are pinned. That can leave one cell's modulus a fifth too high. The moduli are Voigt's averages, an upper bound. Neighbours are counted within 1.32 times the cation's usual distance to its three nearest anions, and their means are over the cations. The mean bond length averages each kind of bond's median. The formation energy is from the elements' crystals and molecules, whose runs had their own cutoff and k-meshes, with no correction. The electrons' responses are plain r²SCAN's. ε∞ is from our DFT code, by perturbation theory on a 3×3×3 mesh, with the cells as VASP had relaxed them. The ions' part of κ is VASP's, with Born charges from a finite field at one k-point. The spectrum is VASP's, of independent electrons on a 3×3×3 mesh, with the empty bands raised by HSE06's shift. Tauc's line is fitted where α is 30,000 to 200,000 per cm, and no gap is given where it ends well below the cells' lowest transitions. The index is at 633 nm, from our DFT code's ε∞, with that spectrum's dispersion.", "check_against_measurements": {"summary": "Against measurements on dense films and bulk glasses of oxides and oxynitrides, this method's mean error, and its root-mean-square error in a change, were: density 1% low and 5% (45 cases); Young's modulus 18% low and 21% (29 cases); index 1% high and 3% (34 cases); dielectric constant κ 3% low and 37% (76 cases); Tauc gap 13% low and 23% (31 cases, and 1 with no value). Over amorphous materials of all sorts, they were 1% high and 2% for 50 bond lengths, and 1% high and 13% for 53 coordination numbers. No formation energy or thermal conductivity was compared. Those cases had ε∞ from VASP's finite field at one k-point, so the index and κ with our DFT code's ε∞ haven't been compared with measurements.", "properties": {"density": {"bar": "met", "least_change_taken_as_resolved": "12%"}, "Young's modulus": {"bar": "missed, with an error in a change of 21% (23% among films), against a bar of 11% and 64% for predicting no change", "least_change_taken_as_resolved": "26%"}, "refractive index": {"bar": "missed, with an error in a change of 4.1% among films, against a bar of 3.5% and 19% for predicting no change", "least_change_taken_as_resolved": "7%"}, "dielectric constant κ": {"bar": "missed, with an error in a change of 37% (45% among films), against a bar of 15% and 90% for predicting no change", "least_change_taken_as_resolved": "57%"}, "mean bond length": {"bar": "missed, with an error in a change of 2.7% among films, against a bar of 2% and 22% for predicting no change", "least_change_taken_as_resolved": "4%"}, "mean coordination number": {"bar": "missed, with an error in a change of 13% (15% among films), against a bar of 10% and 69% for predicting no change", "least_change_taken_as_resolved": "17%"}}}, "density_g_per_cm3": {"mean": 6.415, "standard_error": 0.05, "cells": 6}, "youngs_modulus_gpa": {"mean": 103.184, "standard_error": 1.509, "cells": 6}, "refractive_index": {"mean": 2.127, "standard_error": 0.009, "cells": 4}, "static_dielectric_constant": {"mean": 15.18, "standard_error": 1.378, "cells": 4}, "mean_coordination": {"mean": 5.258, "standard_error": 0.045, "cells": 6}, "mean_bond_length_angstrom": {"mean": 2.086, "standard_error": 0.004, "cells": 6}, "formation_energy_ev_per_atom": {"mean": -1.83, "standard_error": 0.005, "cells": 6}, "reuss_lower_bound_on_youngs_modulus_gpa": 93.055, "neighbours": {"Ga": {"O": {"number": 4.507, "median_distance_angstrom": 1.885}}, "In": {"O": {"number": 5.549, "median_distance_angstrom": 2.149}}, "O": {"Ga": {"number": 0.839, "median_distance_angstrom": 1.885}, "In": {"number": 2.667, "median_distance_angstrom": 2.149}}}, "notes_on_the_results": {"remarks": ["4 of the 6 melts showed Bragg peaks at first, and ended amorphous only when cooled again, faster.", "HSE06's highest filled and lowest empty levels at Γ, which may be a defect's, lie 2.22, 2.29, 2.42, 2.35 eV apart in the cells. It puts the six levels on each side of the gap 1.10 eV further apart, on average, than r²SCAN does.", "No Tauc gap is given, since the fitted line ends below the cells' lowest transitions.", "The cells' own indices are 2.121, 2.105, 2.141, 2.141, and those cells' mean density is 6.379 g/cm³."]}, "run_times": ["melt and quench on the learned potential PET-MAD-S 1.6 (100 atoms): 9,880 s on 4 vCPUs (Intel Xeon).", "r²SCAN response to a field in our DFT code, 4 runs (100 atoms): 27 to 31 s each on one H100."]}